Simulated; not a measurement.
{"formula": "Zr6MoZn", "space_group": "I4/mmm", "property": "optical response and colour of a metal", "method": {"name": "r²SCAN", "program": "dft", "known_error": "In our tests on 21 metals, its reflectance near 633 nm missed the measured one by 4 percentage points in the median, but by 19 to 28 in copper, TiN and AuAl₂, and in an earlier test by 38 in VN."}, "notes": ["The spectrum is that of independent particles, without local fields or spin–orbit coupling. The free electrons' damping isn't calculated, but taken as 0.1 eV. The transitions between bands are smeared by 0.1 eV, and their lifetimes, which would smooth peaks and dips, are left out.", "A reflectance is a flat surface's at normal incidence, and the colour is that of its mirror reflection in daylight. They and ε are means over polarisations. The film is free-standing and has that mean ε, and the sunlight is AM1.5G. The sphere is far smaller than the wavelength, and a value for a range is a mean over photon energy. The dip is the lowest clear local minimum from 390 to 750 nm, and its place is only rough.", "The lowest plasmon is taken as the first energy at which ε₁ rises through zero with an ε₂ under 2, or under 5 if that zero is sharp. The strongest peak of energy loss can lie far higher. Over 8 eV ε₁ often grazes zero, so the plasmon can be many eV wide, and another zero could have counted. Its energy hasn't been tested against measurement."], "values": {"unscreened_plasma_energy_of_free_electrons_eV": 3.51, "least_unscreened_plasma_energy_over_polarisations_eV": 2.91, "polarisation_of_plasmon_and_onset": "across c", "lowest_plasmon_eV": 15.95, "interband_onset_eV": null, "reflectance_percent": {"450 nm": 54, "550 nm": 58, "633 nm": 61, "650 nm": 62}, "permittivity_at_633_nm": {"ε1": -5.5, "ε2": 23}, "dip_in_reflectance": {"wavelength_nm": 460, "reflectance_percent": 53}, "interband_ε2": {"0.5 eV": 90, "0.75 eV": 66, "1 eV": 52, "1.25 eV": 44, "1.5 eV": 32, "2 eV": 22, "3 eV": 20, "5 eV": 8.2}, "plasmonic_quality_−ε1/ε2_at_633_nm": 0.24, "colour_CIELAB": {"L*": 81, "a*": 1, "b*": 4, "C*": 4}, "sunlight_absorbed_by_an_opaque_piece_percent": 36, "daylight_through_a_10_nm_film_percent": 20, "width_of_hyperbolic_range_eV": 0.0, "absorption_of_a_small_sphere_in_water_um2_per_um3": {"400 to 700 nm": 13, "700 to 1350 nm": 3.8}, "mean_interband_ε2_from_800_to_2500_nm": 54}, "structure": {"cell": {"a": 4.658, "c": 15.372}, "sites": [["Zr", "4e", 0, 0, 0.2476], ["Zr", "8g", 0, 0.5, 0.1103], ["Mo", "2a", 0, 0, 0], ["Zn", "2b", 0, 0, 0.5]], "relaxed_in": "r²SCAN", "starting_structure": "a calculated one from the Alexandria database"}, "ground_state": {"method": "r²SCAN", "program": "dft", "energy_above_hull_meV_per_atom": 38, "magnetic_order": "none"}, "notes_on_the_results": {"notes": ["The free electrons' plasma energy is 3.51 eV (3.8 across c and 2.9 along c). The plasmon is given for light polarised across c, where the crystal conducts best. With the transitions between bands, the lowest plasmon lies at 15.95 eV, where that polarisation's ε₁ rises through zero and ε₂, with the free electrons' part, is 0.54.", "For light polarised across c, the ε₂ of the transitions between bands is already over 1 at 0.3 eV, the lowest energy that is looked at, so no onset is given. A clear window, in which it stays under 1 just above the plasmon, is looked for only where the plasmon lies under 5 eV.", "The absorption of a small sphere of it in water has no strong, clear peak between 0.5 and 5 eV, but rises to 65 μm² per μm³ by 5 eV. The sphere's plasmon needs ε₁ near −3.5 and a small ε₂."]}, "run_times": {"this_property": ["r²SCAN single point with independent-particle optics (8 atoms, 400 k-points, 200-point k-mesh for the optics, 133 bands, k·p interpolation between the k-points): 63 s on 4 vCPUs (AMD EPYC)."]}}